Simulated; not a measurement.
{"formula": "Ba8RhAu2In", "space_group": "P2/m", "property": "orbital make-up of the electronic states", "method": {"name": "r²SCAN, with Löwdin's projections of the states", "program": "our DFT code", "known_error": "In our tests on 61 crystals, our DFT code and VASP agreed within 0.05 eV on a centre and 1 point on a share nine times in ten, but another choice of orbitals often changes a share by 10 to 60% of itself, and typically moves a centre by 0.1 eV, or by 0.3 for an early metal's d and 0.7 for a metal's p."}, "notes": ["Our DFT code projects the states on free atoms' orbitals, made orthogonal by Löwdin's method, and our own script averages over energy, so counts and shares are approximate.", "A shell's centre is the mean energy of the middle 80% of its filled states, over all its element's atoms, and its marks are the means around their 10% and 90% points. Its count includes its share of the bonds, so a formally empty shell has one too.", "Energies are from the Fermi level, and states are counted down to −12 eV, or −17 for Ba 5p, In 5s and In 5p. A shell may have gaps between its marks, so its centre is a mean and needn't be a level. Weight in a distant band can pull a mark far out, and the centre too.", "Densities of states are of both spins, and are converged to about 5%, except beside narrow peaks and in dips. Those at the Fermi level are averaged over about 0.1 eV, so beside a steep edge they take in its tail.", "The rest of the states lies in shells that aren't named, such as most elements' outer s, or in no orbital, as between the atoms. Most metals' empty p shells aren't projected on, so their neighbours' counts and shares take in part of that weight.", "The empty d shell of Ba is projected on for the shares, and not for the counts.", "The d shell of Ba is wide enough to take in part of the neighbours' states, so its weight at the Fermi level can be too high.", "These states are calculated without spin–orbit coupling, which would split Au 5d, Ba 5p and In 5p."], "values": {"filled_shells": {"Ba 5p": {"electrons_per_atom": 6.0, "centre_eV": -14.46, "lower_mark_eV": -14.8, "upper_mark_eV": -14.2}, "Rh 4d": {"electrons_per_atom": 9.1, "centre_eV": -1.89, "lower_mark_eV": -2.0, "upper_mark_eV": -1.7}, "Au 5d": {"electrons_per_atom": 9.9, "centre_eV": -4.84, "lower_mark_eV": -4.9, "upper_mark_eV": -4.8}, "In 5s": {"electrons_per_atom": 1.8, "centre_eV": -5.07, "lower_mark_eV": -5.3, "upper_mark_eV": -3.0}, "In 5p": {"electrons_per_atom": 3.2, "centre_eV": -0.83, "lower_mark_eV": -3.3, "upper_mark_eV": -0.2}}, "states_at_the_fermi_level_per_eV_per_atom": 0.84, "mean_states_per_eV_per_atom_in_ranges_from_the_fermi_level": {"−1.5 to 0 eV": 0.67, "−0.3 to 0 eV": 0.62, "0 to 0.3 eV": 0.98, "0 to 1.5 eV": 1.37}, "shares_at_the_fermi_level_percent": {"Ba 5d": 60, "In 5p": 12, "Rh 4d": 1, "In 5s": 1, "the rest": 26}, "states_at_the_fermi_level_per_eV_per_atom_of_its_element": {"Ba 5d": 0.76, "Rh 4d": 0.11, "Au 5d": 0.017, "In 5s": 0.097, "In 5p": 1.17}}, "structure": {"cell": {"a": 7.703, "b": 9.977, "c": 7.727, "beta": 91.72}, "sites": [["Ba", "2m", 0.2822, 0, 0.7087], ["Ba", "2n", 0.3046, 0.5, 0.6848], ["Ba", "4o", 0.1986, 0.2197, 0.1903], ["Rh", "1a", 0, 0, 0], ["Au", "2l", 0.5, 0.2439, 0.5], ["In", "1b", 0, 0.5, 0]], "relaxed_in": "r²SCAN", "starting_structure": "a calculated one from the Alexandria database"}, "ground_state": {"method": "r²SCAN", "program": "our DFT code", "energy_above_hull_meV_per_atom": 59, "magnetic_order": "none"}, "notes_on_the_results": {"notes": ["Within 1.5 eV of the Fermi level the density of states, per eV and atom and averaged over about 0.1 eV, is highest (1.98) at +0.75 eV. It stays above half of that from +0.38 to +1.23 eV. Within 1.5 eV of the Fermi level it is lowest (0.054) at −1.45 eV."]}, "run_times": {"this_property": ["Our DFT code, r²SCAN single point with density of states, 2 runs (12 atoms, 100 k-points, 567-point k-mesh for the density of states): 65 to 77 s each on 16 vCPUs (AMD EPYC).", "Of these, the runs added for the analysis of the shells (methods run: r²SCAN) used 17 vCPU-minutes.", "Of these, the runs added for the analysis of the Fermi level (methods run: r²SCAN) used 21 vCPU-minutes.", "A calculation may also rest on runs that weren't added for it."]}}